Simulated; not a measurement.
{"material": "amorphous SiO₂/largely crystalline HfO₂ with an oxide layer of 75% Dy and 25% B", "family": "dipole layers between amorphous silica and largely crystalline hafnia", "design": {"dopant": "Dy", "codopant": "B", "share": 25}, "added_cations_1e14_per_cm2": {"B": 1.81, "Dy": 5.44}, "method": "Learned potentials made this structure. NEP89 quenched the two films, and PET-MAD relaxed them, and then, with every mass set to 25 u, melted the middle of the stack at 5000 K, held it at 3200 K for 4.5 ps, cooled it to 1400 K in 9 ps and then to 100 K, and relaxed it. r²SCAN in our DFT code at 500 eV (PAW, Γ point, dipole correction) then relaxed it for up to 12 steps, towards 0.12 eV/Å. Atoms tagged 0 stayed where the potentials put them, and those tagged 2 moved as one body. The undoped stacks' and crystalline oxides' values were calculated beforehand in our DFT code, with the same PAW files. A threshold shift is the vacuum step of a blank, which is the same stack with a layer of HfO₂, less this stack's. The learned potential is poor for open 4f shells, so it melted Y in place of Dy, and only the DFT relaxation tells the two apart. There Dy is trivalent, with its 4f electrons held in the core, so their levels are left out of the gap.", "check_against_measurements": "This method missed its check: for six elements, differences between mean shifts were 0.32 V off, where 0.25 was allowed and predicting no change gives 0.44. That supports a large change's direction, and not its size. The other quantities are unchecked. No measured shift was compared for B. Measured with Dy alone, in other stacks: about −0.25 V from a 1 nm cap, of which an unknown share reached the interface (Van Elshocht et al., Journal of Vacuum Science and Technology B 27, 209, 2009).", "limits": "There is no silicon channel, gate metal or fixed charge, and the layer was put at the interface by hand. The potentials have no explicit long-range electrostatics. PET-MAD's energies favour large dipoles more than r²SCAN's do, so it probably exaggerates differences between layers. The slab's free faces can set its gap. The melt's height is fixed by an assumed volume for each oxide, which the added thickness mostly repeats.", "note": "This is one small glass. Its step scatters from glass to glass by 0.6 to 1.2 V, depending on the layer, so only the mean of many is a prediction. A state's shares are as our DFT code divides it among the atoms, and another division would give other shares.", "caution": "Some of these results are doubtful; see the notes after them.", "zero_of_the_shifts": "The blank only adds HfO₂ to HfO₂, which should shift nothing, yet its vacuum step lies 0.26 ± 0.05 V from that of the stack with no layer, for an unknown cause. So the zero of these shifts is unsure by about that much, and those from the blank were mostly more negative than the measured ones. This layer's mean shift is negative from the blank and positive from the stack with no layer, so the calculation doesn't show which way it moves a threshold.", "threshold_shift_of_all_cells_V": {"mean": -0.259, "standard_error": 0.069, "cells": 128, "mean_from_the_stack_with_no_layer": 0.006}, "r2SCAN": {"vacuum_step_hafnia_less_silica_eV": -1.093, "slab_gap_eV": 4.221, "highest_filled_state_shares": {"Si": 0.04, "O": 0.95, "Hf": 0.0, "Dy": 0.0, "B": 0.0}, "lowest_empty_state_shares": {"Si": 0.01, "O": 0.52, "Hf": 0.37, "Dy": 0.07, "B": 0.02}, "threshold_shift_V": -0.76, "largest_force_left_eV_per_angstrom": 0.285, "dopants": {"B": {"effective_coordination_number": 2.95, "oxygen_bond_angstrom": 1.369, "share_of_its_oxygens_on_Si": 0.33, "share_of_its_oxygens_on_Hf": 0.5}, "Dy": {"effective_coordination_number": 5.12, "oxygen_bond_angstrom": 2.237, "share_of_its_oxygens_on_Si": 0.4, "share_of_its_oxygens_on_Hf": 0.67}}, "Si_O_Si_bridges": 41, "oxygens_on_one_Si": 14, "O_O_bonds": 0}, "structure_from_the_learned_potentials": {"cell_angstrom": [10.5, 10.5, 29.0], "elements": "Si Si Si O O O O O Si O O O O O O O O O Si O Si O O O Si O O O O O Si O Si O O Si Si O Si Si Si O O O Si O O O Si O O Si O Si Si O O O O O O O O Si O O O Si Si O Si Si Hf O O Hf Hf O Hf O O O O O O Hf O Hf O Hf Hf O O Hf Hf O O O O Hf O O Hf O O O O Hf Hf Hf O Hf O O O O O Hf O O O O O Hf O Hf Hf O Hf O O O Hf O Hf O O O O O Hf O O O O O O Dy O O O Dy O O Dy O B Dy O Dy O B O Dy", "tags": "10100011001001011011010010101011010110001111011001101101000110010101100012212221222112122222121212221112112111221111212111212122111122222121112111111111111111111111", "positions_angstrom": [[4.781, 8.386, 11.3], [5.356, 6.507, 5.831], [5.553, 1.609, 9.225], [4.18, 5.397, 5.67], [1.628, 4.806, 5.599], [1.114, 8.47, 7.765], [2.444, 1.888, 12.91], [5.282, 2.112, 13.926], [8.049, 5.33, 6.043], [6.78, 2.412, 8.496], [10.218, 1.777, 12.79], [6.089, 2.103, 5.979], [2.906, 4.525, 7.894], [7.744, 0.943, 12.106], [0.042, 10.028, 5.967], [1.207, 1.362, 10.584], [8.485, 3.409, 11.588], [6.75, 5.894, 5.238], [3.036, 5.556, 9.152], [5.512, 9.555, 12.09], [1.043, 8.726, 6.173], [5.371, 8.073, 9.811], [2.514, 9.02, 5.614], [9.442, 9.755, 8.299], [0.064, 1.773, 9.487], [4.476, 9.098, 7.517], [3.197, 8.773, 11.159], [7.927, 3.803, 6.552], [1.265, 10.072, 12.53], [8.487, 1.21, 6.748], [9.471, 4.252, 10.657], [9.124, 1.17, 9.963], [0.017, 8.71, 8.923], [10.205, 5.348, 11.644], [3.513, 2.834, 5.958], [1.148, 1.184, 12.204], [1.366, 10.259, 16.842], [0.571, 7.324, 5.513], [4.574, 1.642, 6.331], [4.758, 7.742, 8.351], [7.91, 0.203, 10.547], [0.871, 1.169, 17.515], [6.508, 0.333, 9.752], [4.859, 2.289, 10.488], [0.358, 5.767, 5.952], [10.477, 3.37, 9.757], [0.793, 9.257, 10.188], [5.62, 6.753, 7.414], [9.351, 6.058, 8.478], [1.629, 5.786, 9.986], [8.658, 5.113, 9.581], [4.083, 9.208, 5.937], [4.1, 5.023, 10.208], [1.309, 5.834, 11.573], [9.804, 0.37, 7.171], [9.719, 7.366, 9.37], [4.896, 7.964, 5.212], [0.142, 5.61, 7.573], [4.504, 1.344, 7.935], [7.904, 2.712, 13.994], [4.807, 7.056, 12.237], [0.369, 1.413, 7.875], [4.37, 0.25, 5.513], [6.506, 2.68, 14.829], [9.456, 5.36, 5.216], [1.047, 7.436, 12.018], [3.315, 7.041, 8.518], [1.65, 8.872, 11.492], [8.649, 2.206, 12.637], [8.207, 6.273, 7.364], [3.06, 4.377, 6.271], [7.349, 2.369, 6.96], [4.538, 10.407, 19.587], [9.88, 5.176, 23.732], [6.383, 7.983, 23.787], [10.034, 2.394, 18.613], [1.133, 9.134, 23.356], [9.882, 10.426, 23.733], [8.13, 3.884, 23.361], [5.107, 8.779, 18.451], [1.132, 7.665, 21.966], [1.13, 5.14, 21.774], [2.88, 5.177, 23.727], [8.183, 6.025, 18.143], [0.204, 9.132, 16.879], [2.882, 1.301, 22.257], [4.713, 10.181, 15.038], [8.133, 9.134, 23.36], [6.378, 2.734, 23.788], [6.38, 1.298, 22.262], [1.131, 3.885, 23.355], [8.129, 2.413, 21.974], [6.329, 0.832, 20.064], [2.882, 6.551, 22.257], [8.157, 4.808, 19.691], [4.64, 10.39, 21.775], [4.766, 1.059, 18.02], [2.882, 7.987, 23.783], [4.637, 5.141, 21.776], [4.632, 3.884, 23.358], [9.958, 6.396, 20.141], [9.726, 1.047, 20.04], [4.177, 8.941, 16.515], [8.132, 7.664, 21.971], [4.067, 3.56, 18.646], [8.109, 8.64, 13.672], [8.13, 5.137, 21.777], [1.074, 5.164, 19.608], [8.071, 10.474, 19.662], [3.379, 1.176, 14.617], [4.634, 7.665, 21.969], [9.879, 1.298, 22.26], [7.987, 8.624, 19.217], [8.34, 3.294, 18.144], [1.353, 3.426, 18.541], [6.347, 6.474, 20.055], [8.131, 10.388, 21.778], [6.636, 7.35, 18.0], [6.381, 5.175, 23.734], [9.937, 3.841, 20.027], [2.9, 5.998, 20.058], [6.14, 3.902, 15.822], [1.13, 10.39, 21.773], [9.29, 8.648, 15.273], [9.884, 7.986, 23.784], [2.86, 2.071, 18.133], [4.635, 9.134, 23.358], [1.129, 2.413, 21.966], [4.971, 5.614, 15.594], [2.992, 1.102, 20.009], [6.384, 3.863, 19.825], [3.225, 2.24, 16.165], [6.383, 6.548, 22.261], [4.632, 2.415, 21.968], [9.881, 6.549, 22.259], [6.382, 10.424, 23.736], [2.883, 10.427, 23.726], [8.383, 9.23, 10.88], [2.879, 2.737, 23.781], [8.569, 0.158, 15.345], [4.76, 5.169, 19.641], [3.236, 4.932, 15.575], [9.882, 2.736, 23.785], [7.091, 6.317, 12.214], [2.708, 9.9, 17.733], [10.331, 7.11, 14.685], [8.289, 0.694, 17.713], [6.133, 2.788, 17.933], [5.652, 7.569, 16.093], [1.902, 10.481, 15.327], [8.17, 8.043, 16.701], [6.594, 10.189, 13.703], [2.971, 7.669, 15.811], [5.351, 5.709, 17.732], [8.825, 7.457, 11.974], [0.855, 6.125, 17.829], [7.973, 0.77, 16.37], [4.077, 3.773, 11.894], [5.386, 5.237, 13.55], [1.516, 6.187, 15.714], [6.842, 1.546, 16.033], [5.829, 6.224, 12.648], [2.245, 4.96, 12.489], [9.764, 7.567, 18.29]]}, "structure_after_r2SCAN": {"cell_angstrom": [10.5, 10.5, 29.0], "elements": "Si Si Si O O O O O Si O O O O O O O O O Si O Si O O O Si O O O O O Si O Si O O Si Si O Si Si Si O O O Si O O O Si O O Si O Si Si O O O O O O O O Si O O O Si Si O Si Si Hf O O Hf Hf O Hf O O O O O O Hf O Hf O Hf Hf O O Hf Hf O O O O Hf O O Hf O O O O Hf Hf Hf O Hf O O O O O Hf O O O O O Hf O Hf Hf O Hf O O O Hf O Hf O O O O O Hf O O O O O O Dy O O O Dy O O Dy O B Dy O Dy O B O Dy", "tags": "10100011001001011011010010101011010110001111011001101101000110010101100012212221222112122222121212221112112111221111212111212122111122222121112111111111111111111111", "positions_angstrom": [[4.777, 8.346, 11.312], [5.356, 6.507, 5.831], [5.544, 1.619, 9.229], [4.18, 5.397, 5.67], [1.628, 4.806, 5.599], [1.114, 8.47, 7.765], [2.657, 1.661, 12.804], [5.581, 1.582, 13.726], [8.049, 5.33, 6.043], [6.78, 2.412, 8.496], [10.397, 1.782, 12.711], [6.089, 2.103, 5.979], [2.906, 4.525, 7.894], [7.91, 0.808, 12.07], [0.042, 10.028, 5.967], [1.292, 1.292, 10.524], [8.526, 3.278, 11.503], [6.75, 5.894, 5.238], [3.036, 5.541, 9.18], [5.434, 9.587, 12.051], [1.043, 8.726, 6.173], [5.359, 8.052, 9.816], [2.514, 9.02, 5.614], [9.442, 9.755, 8.299], [0.117, 1.731, 9.477], [4.476, 9.098, 7.517], [3.164, 8.628, 11.191], [7.927, 3.803, 6.552], [1.293, 9.998, 12.543], [8.487, 1.21, 6.748], [9.489, 4.169, 10.613], [9.184, 1.116, 9.942], [0.017, 8.71, 8.923], [10.187, 5.255, 11.62], [3.513, 2.834, 5.958], [1.287, 1.107, 12.143], [1.852, 9.446, 16.666], [0.571, 7.324, 5.513], [4.574, 1.642, 6.331], [4.758, 7.742, 8.351], [7.929, 0.173, 10.478], [1.366, 0.408, 17.194], [6.516, 0.351, 9.732], [4.85, 2.279, 10.492], [0.358, 5.767, 5.952], [10.531, 3.33, 9.728], [0.771, 9.223, 10.208], [5.62, 6.753, 7.414], [9.351, 6.058, 8.478], [1.61, 5.786, 10.004], [8.689, 5.1, 9.579], [4.083, 9.208, 5.937], [4.006, 4.987, 10.314], [1.255, 5.806, 11.584], [9.804, 0.37, 7.171], [9.719, 7.365, 9.339], [4.896, 7.964, 5.212], [0.142, 5.61, 7.573], [4.504, 1.344, 7.935], [8.137, 2.574, 13.937], [4.897, 7.039, 12.282], [0.369, 1.413, 7.875], [4.37, 0.25, 5.513], [6.732, 2.214, 14.67], [9.456, 5.36, 5.216], [0.952, 7.392, 12.009], [3.315, 7.041, 8.518], [1.622, 8.789, 11.498], [8.802, 2.092, 12.555], [8.207, 6.273, 7.364], [3.06, 4.377, 6.271], [7.349, 2.369, 6.96], [4.766, 9.651, 19.105], [10.224, 4.467, 23.242], [6.727, 7.274, 23.297], [10.4, 1.694, 18.187], [1.477, 8.425, 22.866], [10.226, 9.717, 23.243], [8.475, 3.174, 22.871], [5.539, 8.158, 17.944], [1.476, 6.955, 21.476], [1.474, 4.43, 21.284], [3.224, 4.467, 23.238], [8.481, 5.331, 17.57], [0.556, 8.509, 16.564], [3.226, 0.591, 21.768], [5.184, 9.603, 14.822], [8.478, 8.424, 22.871], [6.723, 2.024, 23.298], [6.725, 0.588, 21.773], [1.475, 3.175, 22.866], [8.473, 1.703, 21.484], [6.648, 0.132, 19.522], [3.226, 5.841, 21.768], [8.524, 4.154, 19.178], [4.984, 9.68, 21.285], [4.987, 0.308, 17.539], [3.227, 7.277, 23.293], [4.981, 4.431, 21.286], [4.976, 3.175, 22.868], [10.285, 5.687, 19.612], [10.06, 0.337, 19.582], [4.473, 8.225, 16.091], [8.476, 6.954, 21.482], [4.509, 2.903, 18.168], [8.385, 8.142, 13.403], [8.475, 4.428, 21.288], [1.426, 4.483, 19.126], [8.419, 9.729, 19.207], [3.796, 0.52, 14.245], [4.978, 6.955, 21.48], [10.223, 0.589, 21.77], [8.413, 7.896, 18.751], [8.714, 2.613, 17.699], [1.7, 2.753, 18.092], [6.74, 5.793, 19.58], [8.475, 9.678, 21.288], [7.001, 6.743, 17.496], [6.725, 4.465, 23.245], [10.29, 3.14, 19.573], [3.242, 5.32, 19.591], [6.256, 3.325, 15.706], [1.474, 9.68, 21.284], [9.693, 8.126, 14.903], [10.229, 7.276, 23.294], [3.233, 1.481, 17.732], [4.979, 8.425, 22.868], [1.473, 1.704, 21.477], [5.086, 5.091, 15.254], [3.322, 0.47, 19.562], [6.754, 3.227, 19.384], [3.447, 1.548, 15.741], [6.727, 5.838, 21.772], [4.976, 1.705, 21.478], [10.225, 5.84, 21.77], [6.726, 9.715, 23.247], [3.227, 9.717, 23.236], [8.281, 9.159, 10.761], [3.224, 2.027, 23.292], [9.054, -0.291, 14.945], [5.122, 4.542, 19.164], [3.579, 4.036, 14.709], [10.226, 2.026, 23.295], [7.017, 6.113, 11.668], [3.054, 8.862, 17.638], [10.673, 6.502, 14.59], [8.638, 0.072, 17.313], [6.532, 1.901, 17.718], [6.055, 7.016, 15.595], [2.651, 9.487, 15.219], [8.509, 7.547, 16.254], [6.945, 9.763, 13.522], [3.533, 6.589, 15.469], [5.478, 5.299, 17.327], [8.736, 7.224, 11.536], [1.24, 5.329, 17.306], [8.384, 0.221, 15.975], [4.027, 3.641, 12.028], [5.561, 4.974, 13.182], [1.864, 5.298, 15.118], [7.199, 0.927, 15.648], [5.871, 6.049, 12.349], [2.141, 4.968, 12.591], [10.138, 6.766, 17.689]]}, "notes_on_the_results": {"known_limit": "Where our DFT code holds a lanthanide's 4f shell in the core, it uses pslibrary's PAW files with an added f projector. That projector was set by agreement with VASP, so a repeat in VASP isn't wholly independent. "}, "run_times": ["melt and quench of 2 cells with the learned potential PET-MAD, 64 runs (164 atoms): 3,274 to 5,510 s each on 4 vCPUs (AMD EPYC).", "r²SCAN relaxation in our DFT code, 128 runs (164 atoms): 138 to 979 s each on 16 vCPUs (AMD EPYC, Intel Xeon).", "HSE06 single point in our DFT code, 4 runs (164 atoms): 504 to 807 s each on 16 vCPUs (AMD EPYC)."]}